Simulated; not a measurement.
{"formula": "Y3Al5O12", "space_group": "Ia-3d", "property": "sound speeds, the Debye temperature, and rough estimates of the thermal conductivity", "method": {"name": "Christoffel's equation for sound, starting from the crystal as relaxed in r²SCAN", "program": "dft", "run_in": "r²SCAN", "by_quantity": ["Debye temperature, longitudinal speed of sound, transverse speed of sound: r²SCAN, from the elastic constants"], "in_general": "The elastic constants, from strained cells in the ground state's own method, give the speeds and the Debye temperature. Cahill's model gives the conductivity of a glass, and Slack's formula a rough one for the crystal, with no scattering calculated and the anharmonicity guessed from Poisson's ratio. In our test on 51 measured crystals, with r²SCAN's elastic constants, Slack's was typically off by a factor of 2.6, either way. The ground state's own program gives the stresses. Our own scripts fit the elastic constants to them, and apply the published formulas."}, "structure": {"cell": {"a": 12.01}, "sites": [["Y", "24c", 0.125, 0, 0.25], ["Al", "16a", 0, 0, 0], ["Al", "24d", 0.375, 0, 0.25], ["O", "96h", 0.0307, 0.0504, 0.6489]], "relaxed_in": "r²SCAN", "starting_structure": "a measured one from the Crystallography Open Database"}, "values": {"longitudinal_sound_speed_of_a_polycrystal_in_km/s": 8.62, "shear_sound_speed_of_a_polycrystal_in_km/s": 4.99, "Debye_mean_of_the_sound_speeds_in_km/s": 5.54, "highest_sound_speed_in_any_direction_in_km/s": 8.64, "lowest_sound_speed_in_any_direction_in_km/s": 4.95, "acoustic_impedance_of_a_polycrystal_in_MRayl": 39.2, "Debye_temperature_from_the_elastic_constants_in_K": 745, "least_lattice_thermal_conductivity_at_300_K_by_Cahill's_model_in_W/(m_K)": 1.51, "lattice_thermal_conductivity_at_300_K_by_Slack's_formula_in_W/(m_K)": 7.0}, "notes_on_the_results": {"notes": ["Sound, from the elastic constants by the DFT code's r²SCAN: in a polycrystal 8.62 km/s lengthwise and 4.99 in shear, from a bulk modulus of 187 GPa, a shear modulus of 113 GPa and a density of 4.55 g/cm³. Its acoustic impedance is 39.2 MRayl.", "The three waves' speeds in km/s are 8.59, 5.02 and 5.02 along a. Over all directions they range from 4.95 to 8.64.", "Debye temperature: 745 K, from a mean speed of 5.54 km/s, which is over the single crystal's directions and weights the slowest waves most.", "Cahill's model gives 1.51 W/(m K) at 300 K for the conductivity that its lattice would have as a glass, which is roughly the least that it could have.", "Slack's formula gives 7 W/(m K) at 300 K, for 80 atoms in the primitive cell and a Grüneisen parameter of 1.49, which is only guessed from Poisson's ratio, 0.25. No scattering of phonons was calculated."]}, "run_times": {"this_calculation": ["r²SCAN relaxation in a fixed cell for the elastic constants, 2 runs (80 atoms, 3×3×3 k-mesh, 5 steps): 29 to 44 s each on 16 vCPUs (AMD EPYC)."]}}